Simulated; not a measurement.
{"formula": "Ba2H3Cl", "space_group": "P-3m1", "property": "electric field gradients and quadrupole couplings", "method": {"name": "r²SCAN", "program": "dft", "known_error": "In our tests on 74 crystals, 83 quadrupole couplings of various elements lay typically 10% from the measured ones, and within 25% four times in five, though small ones can be far off."}, "notes": ["The gradients are for atoms at rest. Vzz is the tensor's principal value of largest size. A coupling is the size of eQVzz/h, for the isotope's tabulated quadrupole moment Q (Stone, IAEA, INDC(NDS)-0833, 2021). A site's number counts its element's sites in the structure's order.", "Our tests had no ²H.", "The remaining notes are on the crystal's structure and ground state.", "The gap in r²SCAN is typically 20 to 30% too narrow, by our tests."], "structure": {"cell": {"a": 4.427, "c": 7.289}, "sites": [["Ba", "2d", "1/3", "2/3", 0.2064], ["H", "1a", 0, 0, 0], ["H", "2d", "1/3", "2/3", 0.8407], ["Cl", "1b", 0, 0, 0.5]], "relaxed_in": "r²SCAN", "starting_structure": "a calculated one, made by putting other elements into a structure from the Materials Project or the Crystallography Open Database and relaxing it with the learned potential PET-OMat"}, "values": {"sites": {"Ba": {"Vzz_1e21_V_per_m2": 8.72, "asymmetry": 0.0, "isotope": "137Ba", "quadrupole_coupling_size_MHz": 49.8, "highest_NQR_line_MHz": 24.9}, "H1": {"Vzz_1e21_V_per_m2": -0.013, "asymmetry": 0.0, "isotope": "2H", "quadrupole_coupling_size_MHz": 0.0009, "highest_NQR_line_MHz": 0.0007}, "H2": {"Vzz_1e21_V_per_m2": -0.081, "asymmetry": 0.0, "isotope": "2H", "quadrupole_coupling_size_MHz": 0.0056, "highest_NQR_line_MHz": 0.0042}, "Cl": {"Vzz_1e21_V_per_m2": -0.55, "asymmetry": 0.0, "Vzz_axis": "along c (towards a neighbouring H)", "isotope": "35Cl", "quadrupole_coupling_size_MHz": 1.1, "highest_NQR_line_MHz": 0.548}}}, "ground_state": {"method": "r²SCAN", "program": "dft", "energy_above_hull_meV_per_atom": 3, "magnetic_order": "none"}, "notes_on_the_results": {"notes": ["By Löwdin's projections, Cl's p orbital along the axis of Vzz holds 1.82 electrons, and the two across it 1.83 each on average. These counts move charge from anions to cations, so they compare only between sites with like neighbours, and to about 0.03 electron. In our tests an imbalance of under 0.2 electron followed the gradient poorly."]}, "run_times": {"this_property": ["r²SCAN single point with electric field gradients (6 atoms, 375 k-points): 10 s on 4 vCPUs (Intel Xeon).", "r²SCAN single point (6 atoms, 375 k-points): 6 s on 4 vCPUs (Intel Xeon).", "Together these used 64 vCPU-seconds."]}}